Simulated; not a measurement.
{"material": "Hf on N-terminated diamond(111)", "family": "contacts to diamond", "design": {"semiconductor": "diamond", "face": "(111)", "contact": "Hf", "termination": "N"}, "name": "Hf on N-terminated diamond(111)", "semiconductor": "diamond", "semiconductor_face": "(111)", "contact": "Hf", "contact_structure": "hcp", "contact_space_group": "P6_3/mmc", "spin": "none, so any magnetic order is left out", "terminating_element": "N", "segregated_element": null, "method": "Periodic cells of alternating semiconductor and contact, each with two interfaces and its own orientation of the contact, which takes the strain. The learned potential PET-MAD chose each cell's endings and arrangement. Our DFT code then relaxed all but the semiconductor's middle in r²SCAN (PAW, 480 eV). A barrier joins r²SCAN's Fermi level to the bulk's HSE06 band edges through the electrostatic potential in that middle, with spin–orbit coupling in the valence edge. It and the interface energy are means of the cell's two interfaces. The interface energy is against the bulk semiconductor and the strained contact, whose strain energy is the learned potential's, at the chemical potentials given, which are in the middle of any range that is left free, and against the pure element for any added atoms. That with no reservoir has each cell at the potentials that favour it least, of those that the two crystals allow. A relaxation has settled once its forces are under 0.12 eV/Å and the next step promises under 0.03 eV, or once they are under 0.35 eV/Å and two steps have gained under 0.03 eV.", "check_against_measurements": {"summary": "This method failed its comparison with measurements on such contacts. Against published hole barriers of 38 contacts on bare or terminated diamond, it was 0.62 eV off (root mean square), and 0.31 eV too high on average. The difference between two contacts or terminations was 0.66 eV off, which ties with the 0.67 eV of predicting none. Compounds and interface energies are unchecked. That comparison came before terminated faces were made to keep their order, and a rerun of most of those cases was no better. The calculated gap is 5.30 eV, against a measured 5.47 (as quoted by Baumann and Nemanich, Journal of Applied Physics 83, 2072, 1998). So these values are this method's, and aren't known to be a real contact's.", "properties": {}}, "notes": ["with one cell, the barrier is that of the arrangement found, and another search could give a different one", "every interface is clean and at 0 K; the search lets the outer 3 to 4 Å of each crystal mix, which for a reactive metal can take up most or all of the contact, as that may be only 11 Å thick", "the search is short and can miss the lowest arrangement, and the barriers have no image lowering or band bending", "the k-mesh is shifted to leave out the zone's centre, so states at a band's very edge aren't sampled; a negative barrier means that the Fermi level lies in the band, and its size is rough", "VASP supplied the band edges' small steps from the k-mesh to the true extrema, and the spin–orbit shift", "each face has one terminating atom for each of its outer atoms, and the search favoured arrangements that keep that layer on it under the contact"], "electron_barrier_eV": 3.3, "hole_barrier_eV": 2.0, "hse06_band_gap_eV": 5.3, "interface_energy_J_per_m2": 0.8, "interface_energy_with_no_reservoir_J_per_m2": 0.8, "values_are": "means over the cells", "cells_without_a_result": 0, "barrier_standard_error_eV": 0.17, "barrier_standard_error_is": "from the 0.17 eV by which such a contact's cells usually scatter", "chemical_potentials_against_the_elements_eV": {"C": 0.0, "Hf": 0.0}, "cells": [{"contact_face": "(0001)", "contact_strains_percent": [4.1, 4.1], "area_angstrom2": 38.4, "formula": "C140Hf24N14", "electron_barrier_eV": 3.3, "hole_barrier_eV": 2.0, "interface_energy_J_per_m2": 0.8, "k_mesh": [6, 6, 1], "largest_force_eV_per_angstrom": 0.259, "relaxation_settled": true, "thickest_mixed_layer_angstrom": 0.0, "contact_atoms": 24, "contact_atoms_over_3.6_angstrom_from_the_semiconductors": 16, "structure_from_the_learned_potential": {"lattice_angstrom": [[-1.259, 6.541, 0.0], [-5.035, -4.361, 0.0], [0.911, 0.139, 37.367]], "species": ["Hf", "Hf", "Hf", "Hf", "Hf", "Hf", "Hf", "Hf", "N", "N", "N", "N", "N", "N", "N", "C", "C", "C", "C", "C", "C", "C", "C", "C", "C", "C", "C", "C", "C", "C", "C", "C", "C", "C", "C", "C", "C", "C", "C", "C", "C", "C", "C", "C", "C", "C", "C", "C", "C", "C", "C", "C", "C", "C", "C", "C", "C", "C", "C", "C", "C", "C", "C", "C", "C", "C", "C", "C", "C", "C", "C", "C", "C", "C", "C", "C", "C", "C", "C", "C", "C", "C", "C", "C", "C", "C", "C", "C", "C", "C", "C", "C", "C", "C", "C", "C", "C", "C", "C", "C", "C", "C", "C", "C", "C", "C", "C", "C", "C", "C", "C", "C", "C", "C", "C", "C", "C", "C", "C", "C", "C", "C", "C", "C", "C", "C", "C", "C", "C", "C", "C", "C", "C", "C", "C", "C", "C", "C", "C", "C", "C", "C", "C", "C", "C", "C", "C", "C", "C", "C", "C", "C", "C", "C", "C", "N", "N", "N", "N", "N", "N", "N", "Hf", "Hf", "Hf", "Hf", "Hf", "Hf", "Hf", "Hf", "Hf", "Hf", "Hf", "Hf", "Hf", "Hf", "Hf", "Hf"], "cartesian_positions_angstrom": [[-3.816, -0.728, -15.933], [-4.476, 2.621, -15.882], [-1.334, 1.384, -15.887], [-1.824, 4.726, -15.883], [-2.52, 2.912, -13.471], [-4.613, -2.56, -13.393], [-4.958, 0.907, -13.392], [-1.782, -0.526, -13.396], [-5.04, -4.363, -12.201], [-5.363, -0.513, -11.956], [-2.806, 0.534, -11.956], [-3.178, -2.201, -11.957], [-3.024, 4.385, -11.928], [-0.991, 2.601, -11.929], [-3.55, 1.734, -11.929], [-5.034, -4.361, -10.686], [-1.209, 2.234, -10.516], [-2.598, 4.379, -10.515], [-5.084, -0.088, -10.513], [-3.756, 2.1, -10.515], [-3.683, -2.178, -10.509], [-2.569, 0.081, -10.512], [-1.288, 5.081, -10.082], [-5.017, 2.884, -10.082], [-1.249, 0.75, -10.079], [-2.522, 2.906, -10.008], [-5.002, -1.475, -9.95], [-2.524, -1.411, -9.948], [-3.814, 0.698, -9.95], [-1.268, 5.092, -8.495], [-5.033, 2.894, -8.499], [-1.246, 0.733, -8.492], [-2.517, 2.91, -8.474], [-5.013, -1.465, -8.442], [-3.799, 0.715, -8.439], [-2.517, -1.431, -8.44], [-3.779, 3.633, -7.966], [-1.256, 3.634, -7.963], [-2.517, 1.454, -7.964], [-5.026, -2.914, -7.962], [-1.254, -0.72, -7.959], [-5.045, 1.456, -7.956], [-3.776, -0.728, -7.919], [-3.776, 3.637, -6.42], [-1.253, 3.642, -6.418], [-2.512, 1.455, -6.418], [-1.252, -0.718, -6.414], [-5.031, -2.912, -6.416], [-5.042, 1.457, -6.411], [-3.772, -0.724, -6.397], [-3.776, 2.183, -5.912], [-2.515, 4.365, -5.91], [0.001, 0.002, -5.899], [-1.255, 2.185, -5.909], [-5.032, 0.005, -5.898], [-2.512, 0.004, -5.897], [-3.775, -2.181, -5.899], [-3.773, 2.183, -4.369], [-6.289, 2.185, -4.364], [-5.034, 0.003, -4.362], [-2.516, 4.364, -4.366], [-1.253, 2.181, -4.365], [-2.514, 0.004, -4.36], [-3.773, -2.184, -4.362], [-5.03, -1.453, -3.854], [-1.257, 5.092, -3.855], [-3.775, 0.731, -3.854], [-5.031, 2.906, -3.851], [-1.255, 0.727, -3.853], [-2.513, 2.909, -3.858], [-2.516, -1.451, -3.853], [-5.036, -1.454, -2.313], [-1.259, 5.088, -2.313], [-3.777, 0.727, -2.313], [-5.036, 2.907, -2.313], [-1.259, 0.727, -2.313], [-2.518, 2.907, -2.313], [-2.518, -1.454, -2.313], [-3.777, -0.727, -1.799], [-5.036, 1.454, -1.799], [-2.518, 1.454, -1.799], [-3.777, 3.634, -1.799], [-5.036, -2.907, -1.799], [-1.259, 3.634, -1.799], [-1.259, -0.727, -1.799], [-3.777, -0.727, -0.257], [-5.036, 1.454, -0.257], [-2.518, 1.454, -0.257], [-3.777, 3.634, -0.257], [-5.036, -2.907, -0.257], [-1.259, 3.634, -0.257], [-1.259, -0.727, -0.257], [-2.518, 0.0, 0.257], [-3.777, 2.18, 0.257], [-1.259, 2.18, 0.257], [-2.518, 4.361, 0.257], [-3.777, -2.18, 0.257], [-5.036, 0.0, 0.257], [-1.259, 6.541, 0.257], [-2.518, 0.0, 1.799], [-3.777, 2.18, 1.799], [-1.259, 2.18, 1.799], [-2.518, 4.361, 1.799], [-3.777, -2.18, 1.799], [-5.036, 0.0, 1.799], [-1.259, 6.541, 1.799], [-1.259, 0.727, 2.313], [-2.518, 2.907, 2.313], [-5.036, -1.454, 2.313], [-1.259, 5.088, 2.313], [-2.518, -1.454, 2.313], [-3.777, 0.727, 2.313], [-5.036, 2.907, 2.313], [-1.254, 0.725, 3.855], [-2.51, 2.906, 3.859], [-5.032, -1.452, 3.853], [-1.255, 5.082, 3.855], [-2.513, -1.455, 3.853], [-3.773, 0.728, 3.853], [-5.03, 2.905, 3.854], [-5.033, -2.905, 4.361], [-5.033, 1.448, 4.363], [-3.775, -0.721, 4.362], [-3.77, 3.635, 4.365], [-1.256, -0.735, 4.369], [-2.511, 1.452, 4.372], [-1.252, 3.63, 4.374], [-5.035, -2.904, 5.89], [-5.029, 1.456, 5.897], [-3.782, -0.716, 5.904], [-3.773, 3.639, 5.901], [-1.255, -0.736, 5.913], [-2.509, 1.452, 5.922], [-1.254, 3.629, 5.93], [-5.024, -4.354, 6.391], [-3.792, -2.163, 6.394], [-3.774, 2.191, 6.404], [-2.52, -0.017, 6.429], [-2.513, 4.341, 6.439], [-1.238, 2.17, 6.443], [-5.037, 0.018, 6.443], [0.014, 0.004, 7.898], [-3.805, -2.162, 7.907], [-3.77, 2.196, 7.922], [-2.524, -0.038, 7.984], [-2.516, 4.318, 8.008], [-1.228, 2.145, 8.019], [-5.038, 0.047, 8.034], [-5.035, 2.961, 8.444], [-1.233, 0.621, 8.459], [-1.292, 5.149, 8.472], [-2.554, -1.579, 8.474], [-3.753, 0.795, 8.496], [-2.491, 2.789, 8.498], [-5.04, -1.368, 8.572], [-1.514, 5.537, 9.863], [-3.698, -3.176, 9.873], [-1.106, 0.126, 9.9], [-2.779, -2.076, 9.9], [-2.515, 2.211, 9.914], [-3.478, 1.099, 9.932], [-5.048, -1.056, 10.117], [-0.47, 1.643, 11.222], [-2.938, -0.509, 11.238], [-5.828, 0.343, 11.528], [-3.652, 2.846, 11.509], [-0.972, -0.255, 13.884], [-3.636, -2.292, 13.87], [-1.649, 3.014, 13.933], [-4.082, 0.859, 13.97], [-6.023, 0.493, 16.452], [-3.543, 2.725, 16.444], [-5.435, -2.782, 16.43], [-2.868, -0.585, 16.426], [-0.999, -0.249, 18.93], [-3.551, -2.388, 18.92], [-1.639, 3.05, 18.939], [-4.125, 0.89, 18.93]]}, "structure_relaxed_in_r2scan": {"lattice_angstrom": [[-1.259, 6.541, 0.0], [-5.035, -4.361, 0.0], [0.878, 0.101, 37.296]], "species": ["Hf", "Hf", "Hf", "Hf", "Hf", "Hf", "Hf", "Hf", "N", "N", "N", "N", "N", "N", "N", "C", "C", "C", "C", "C", "C", "C", "C", "C", "C", "C", "C", "C", "C", "C", "C", "C", "C", "C", "C", "C", "C", "C", "C", "C", "C", "C", "C", "C", "C", "C", "C", "C", "C", "C", "C", "C", "C", "C", "C", "C", "C", "C", "C", "C", "C", "C", "C", "C", "C", "C", "C", "C", "C", "C", "C", "C", "C", "C", "C", "C", "C", "C", "C", "C", "C", "C", "C", "C", "C", "C", "C", "C", "C", "C", "C", "C", "C", "C", "C", "C", "C", "C", "C", "C", "C", "C", "C", "C", "C", "C", "C", "C", "C", "C", "C", "C", "C", "C", "C", "C", "C", "C", "C", "C", "C", "C", "C", "C", "C", "C", "C", "C", "C", "C", "C", "C", "C", "C", "C", "C", "C", "C", "C", "C", "C", "C", "C", "C", "C", "C", "C", "C", "C", "C", "C", "C", "C", "C", "C", "N", "N", "N", "N", "N", "N", "N", "Hf", "Hf", "Hf", "Hf", "Hf", "Hf", "Hf", "Hf", "Hf", "Hf", "Hf", "Hf", "Hf", "Hf", "Hf", "Hf"], "cartesian_positions_angstrom": [[-3.774, -0.735, -16.005], [-4.45, 2.599, -15.92], [-1.287, 1.378, -15.917], [-1.821, 4.721, -15.917], [-2.518, 2.906, -13.498], [-4.58, -2.581, -13.388], [-4.992, 0.901, -13.398], [-1.751, -0.482, -13.396], [-5.035, -4.361, -12.182], [-5.338, -0.471, -11.936], [-2.774, 0.498, -11.935], [-3.218, -2.215, -11.929], [-3.034, 4.402, -11.948], [-0.973, 2.605, -11.946], [-3.552, 1.718, -11.946], [-5.036, -4.361, -10.685], [-1.21, 2.238, -10.534], [-2.593, 4.378, -10.535], [-5.082, -0.082, -10.524], [-3.754, 2.108, -10.534], [-3.682, -2.181, -10.519], [-2.566, 0.083, -10.522], [-1.287, 5.085, -10.089], [-5.02, 2.882, -10.088], [-1.246, 0.752, -10.089], [-2.519, 2.908, -10.026], [-5.001, -1.474, -9.962], [-2.517, -1.413, -9.96], [-3.812, 0.706, -9.963], [-1.269, 5.092, -8.504], [-5.034, 2.898, -8.505], [-1.251, 0.736, -8.505], [-2.518, 2.91, -8.486], [-5.017, -1.465, -8.452], [-3.799, 0.716, -8.452], [-2.518, -1.429, -8.451], [-3.775, 3.637, -7.971], [-1.258, 3.632, -7.971], [-2.521, 1.456, -7.971], [-5.031, -2.916, -7.97], [-1.253, -0.717, -7.97], [-5.046, 1.457, -7.968], [-3.777, -0.727, -7.933], [-3.779, 3.633, -6.425], [-1.258, 3.639, -6.425], [-2.514, 1.452, -6.425], [-1.254, -0.721, -6.425], [-5.033, -2.914, -6.425], [-5.043, 1.454, -6.423], [-3.776, -0.727, -6.411], [-3.777, 2.179, -5.915], [-2.517, 4.363, -5.916], [-0.0, -0.0, -5.905], [-1.256, 2.182, -5.916], [-5.035, 0.001, -5.905], [-2.515, -0.001, -5.906], [-3.778, -2.182, -5.905], [-3.776, 2.178, -4.371], [-6.293, 2.181, -4.366], [-5.038, -0.002, -4.366], [-2.519, 4.361, -4.372], [-1.258, 2.181, -4.371], [-2.516, 0.001, -4.366], [-3.775, -2.183, -4.365], [-5.035, -1.455, -3.854], [-1.259, 5.087, -3.855], [-3.777, 0.726, -3.855], [-5.033, 2.905, -3.853], [-1.257, 0.727, -3.854], [-2.517, 2.907, -3.858], [-2.516, -1.454, -3.854], [-5.036, -1.454, -2.313], [-1.259, 5.088, -2.313], [-3.777, 0.727, -2.313], [-5.036, 2.907, -2.313], [-1.259, 0.727, -2.313], [-2.518, 2.907, -2.313], [-2.518, -1.454, -2.313], [-3.777, -0.727, -1.799], [-5.036, 1.454, -1.799], [-2.518, 1.454, -1.799], [-3.777, 3.634, -1.799], [-5.036, -2.907, -1.799], [-1.259, 3.634, -1.799], [-1.259, -0.727, -1.799], [-3.777, -0.727, -0.257], [-5.036, 1.454, -0.257], [-2.518, 1.454, -0.257], [-3.777, 3.634, -0.257], [-5.036, -2.907, -0.257], [-1.259, 3.634, -0.257], [-1.259, -0.727, -0.257], [-2.518, 0.0, 0.257], [-3.777, 2.18, 0.257], [-1.259, 2.18, 0.257], [-2.518, 4.361, 0.257], [-3.777, -2.18, 0.257], [-5.036, 0.0, 0.257], [-1.259, 6.541, 0.257], [-2.518, 0.0, 1.799], [-3.777, 2.18, 1.799], [-1.259, 2.18, 1.799], [-2.518, 4.361, 1.799], [-3.777, -2.18, 1.799], [-5.036, 0.0, 1.799], [-1.259, 6.541, 1.799], [-1.259, 0.727, 2.313], [-2.518, 2.907, 2.313], [-5.036, -1.454, 2.313], [-1.259, 5.088, 2.313], [-2.518, -1.454, 2.313], [-3.777, 0.727, 2.313], [-5.036, 2.907, 2.313], [-1.26, 0.726, 3.851], [-2.515, 2.907, 3.861], [-5.034, -1.451, 3.853], [-1.259, 5.086, 3.859], [-2.52, -1.45, 3.854], [-3.773, 0.729, 3.852], [-5.035, 2.91, 3.85], [-5.038, -2.906, 4.357], [-5.032, 1.454, 4.363], [-3.78, -0.719, 4.37], [-3.776, 3.638, 4.363], [-1.261, -0.729, 4.37], [-2.51, 1.451, 4.373], [-1.254, 3.632, 4.379], [-5.037, -2.906, 5.886], [-5.036, 1.456, 5.899], [-3.785, -0.718, 5.909], [-3.781, 3.638, 5.9], [-1.259, -0.734, 5.916], [-2.511, 1.448, 5.921], [-1.252, 3.625, 5.938], [-5.028, -4.352, 6.396], [-3.798, -2.163, 6.396], [-3.776, 2.185, 6.402], [-2.527, -0.018, 6.435], [-2.516, 4.339, 6.438], [-1.238, 2.162, 6.447], [-5.035, 0.018, 6.449], [0.007, 0.01, 7.907], [-3.804, -2.16, 7.91], [-3.775, 2.191, 7.918], [-2.532, -0.033, 7.989], [-2.512, 4.316, 8.003], [-1.235, 2.153, 8.025], [-5.045, 0.047, 8.04], [-5.036, 2.961, 8.445], [-1.239, 0.627, 8.476], [-1.292, 5.147, 8.475], [-2.547, -1.572, 8.481], [-3.761, 0.79, 8.501], [-2.503, 2.8, 8.501], [-5.048, -1.367, 8.592], [-1.5, 5.524, 9.86], [-3.707, -3.174, 9.867], [-1.123, 0.109, 9.902], [-2.791, -2.03, 9.885], [-2.518, 2.237, 9.905], [-3.464, 1.101, 9.914], [-5.069, -1.051, 10.1], [-0.472, 1.641, 11.196], [-2.966, -0.5, 11.235], [-5.906, 0.323, 11.564], [-3.671, 2.838, 11.508], [-1.006, -0.23, 13.903], [-3.637, -2.293, 13.868], [-1.656, 2.959, 13.92], [-4.076, 0.859, 13.999], [-6.053, 0.459, 16.405], [-3.548, 2.676, 16.417], [-5.425, -2.826, 16.394], [-2.872, -0.618, 16.379], [-1.008, -0.263, 18.862], [-3.531, -2.421, 18.855], [-1.639, 3.018, 18.866], [-4.154, 0.837, 18.868]]}}], "run_times": ["structure search with the learned potential PET-MAD (178 atoms): 1,631 s on 16 vCPUs (AMD EPYC).", "r²SCAN relaxation in our DFT code (178 atoms): 287 s on 16 vCPUs (AMD EPYC).", "r²SCAN single point in our DFT code (178 atoms): 1,187 s on 16 vCPUs (AMD EPYC)."]}